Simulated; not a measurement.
{"material": "β-Al₀.₂₅In₀.₅Ga₁.₂₅O₃/β-In₀.₂₅Ga₁.₇₅O₃ on β-Al₀.₂₅In₀.₅Ga₁.₂₅O₃(−201)", "family": "junctions of β-Ga₂O₃'s alloys", "design": {"substrate": "beta-Al0.25In0.5Ga1.25O3", "face": "-201", "first": "beta-Al0.25In0.5Ga1.25O3", "second": "beta-In0.25Ga1.75O3"}, "junction": "β-Al₀.₂₅In₀.₅Ga₁.₂₅O₃/β-In₀.₂₅Ga₁.₇₅O₃ on β-Al₀.₂₅In₀.₅Ga₁.₂₅O₃(−201)", "structure": "β-gallia", "substrate": "β-Al₀.₂₅In₀.₅Ga₁.₂₅O₃", "face": "(−201)", "method": {"program": "dft", "version": "0.2.0 for most permittivities and relaxations of superlattices", "settings": "PAW at 520 eV. Each layer is relaxed in r²SCAN as a strained bulk crystal. Its band edges are those of a dielectric-dependent hybrid, which is PBE0 with its share of exact exchange set once to the inverse of the layer's electronic permittivity in r²SCAN. r²SCAN adds the shifts from a finer k-mesh and from spin–orbit coupling. The potentials at the atoms of an r²SCAN superlattice line up the two layers, whose middles are held while the interfaces relax, and the barriers are the mean of its two interfaces'."}, "check_against_measurements": {"summary": "The barrier for electrons was compared with 10 measured junctions of β-(Al,Ga)₂O₃ on β-Ga₂O₃ (Bhuiyan et al., 2020, 2021 and 2023; Wakabayashi et al., 2018), each a valence offset from photoemission plus measured gaps, with up to 52% Al, which was rounded to eighths. Its mean error was 0.07 eV in a value and 0.12 eV in a change between two junctions, but nine of the ten come from one laboratory and are uncertain by 0.15 to 0.2 eV, and four are on (100), which isn't offered here since its calculated value depends by up to 0.2 eV on where the alloy's cell is cut. The barrier for holes, on which the type of alignment rests, failed its check, and the face's effect, alloys with In or more Al, other substrates and the gaps are unchecked.", "properties": {"barrier for electrons": {"bar": "met", "least_change_taken_as_resolved": "0.2 eV"}}, "failed": {"barrier for holes": "an error in a change of 0.133 eV, against a bar of 0.06 and 0.125 for predicting no change"}}, "warnings": "An alloy is one small ordered cell, the interfaces are undoped, and the atoms don't vibrate. Whether a layer could be grown, or would relax its strain, separate or take another structure, is untested.", "definitions": "The barrier for electrons is the second layer's conduction edge less the first's, and that for holes is the first's valence edge less the second's. Of the four methods, the last is the result, and the only one that the check against measurements speaks of. The substrate only sets the lattice in the plane. Strain is positive under tension, against a lattice that in an alloy is interpolated linearly between calculated ones.", "barriers_from_the_first_layer_into_the_second_eV": {"r²SCAN": {"electrons": -0.14, "holes": 0.226}, "HSE06": {"electrons": -0.111, "holes": 0.234}, "dielectric-dependent hybrid": {"electrons": -0.136, "holes": 0.188}, "that hybrid with spin–orbit coupling": {"electrons": -0.136, "holes": 0.188}}, "calculated_alignment": "staggered (type II)", "layers": [{"material": "β-Al₀.₂₅In₀.₅Ga₁.₂₅O₃", "is_an_ordered_model_of_an_alloy": true, "strains_along_the_cell_vectors_in_the_plane_percent": [0.0, 0.0], "principal_strains_in_the_plane_percent": [0.0, 0.0], "strain_along_the_growth_percent": 0.11, "mean_bonds_A": {"In–O": 2.147, "Al–O": 1.976, "Ga–O": 2.026, "Ga–O in tetrahedra": 1.85}, "electronic_permittivity_r2scan": 3.74, "share_of_exact_exchange": 0.267, "orbitals_of_the_edges_r2scan": {"valence": {"O 2p": 0.984, "Ga 3d": 0.01}, "conduction": {"O 2s": 0.289, "O 2p": 0.052, "In 5s": 0.213, "In 5p": 0.006, "Al 3s": 0.041, "Ga 4s": 0.388, "Ga 4p": 0.01}}, "gap_eV": {"r²SCAN": 2.568, "HSE06": 3.659, "dielectric-dependent hybrid": 4.547, "that hybrid with spin–orbit coupling": 4.548}, "structure_before_relaxing_A": {"symbols": ["O", "O", "O", "O", "O", "O", "O", "O", "O", "O", "O", "O", "In", "Al", "In", "Ga", "Ga", "Ga", "Ga", "Ga"], "cell": [[15.187499, 0.0, 0.0], [0.0, 3.117, 0.0], [3.483534, 0.0, 4.749431]], "positions": [[3.383364, 0.0, 1.030626], [10.977113, 1.5585, 1.030626], [13.447939, 0.0, 1.044875], [5.854189, 1.5585, 1.044875], [8.456136, 0.0, 1.258599], [16.049885, 1.5585, 1.258599], [10.214897, 0.0, 3.490831], [2.621147, 1.5585, 3.490831], [5.223094, 0.0, 3.704556], [12.816843, 1.5585, 3.704556], [15.287668, 0.0, 3.718804], [7.693919, 1.5585, 3.718804], [5.184651, 0.0, 0.028497], [12.7784, 1.5585, 0.028497], [13.486382, 0.0, 4.720934], [5.892633, 1.5585, 4.720934], [15.161784, 0.0, 1.828531], [7.568035, 1.5585, 1.828531], [3.509248, 0.0, 2.9209], [11.102998, 1.5585, 2.9209]]}, "structure_after_relaxing_A": {"symbols": ["O", "O", "O", "O", "O", "O", "O", "O", "O", "O", "O", "O", "In", "Al", "In", "Ga", "Ga", "Ga", "Ga", "Ga"], "cell": [[15.187499, 0.0, 0.0], [0.0, 3.117, 0.0], [3.519304, 0.0, 4.754674]], "positions": [[3.225754, 0.0, 1.087893], [11.242641, 1.5585, 1.02362], [13.555464, 0.0, 0.92438], [5.877258, 1.5585, 1.143511], [8.392288, 0.0, 1.34482], [15.996942, 1.5585, 1.276606], [10.353527, 0.0, 3.391353], [2.630392, 1.5585, 3.529937], [5.106224, 0.0, 3.775657], [12.879123, 1.5585, 3.591964], [15.499099, 0.0, 3.693504], [7.53259, 1.5585, 3.710954], [5.126371, 0.0, -0.012273], [12.910381, 1.5585, -0.008161], [13.607008, 0.0, 4.77445], [5.76893, 1.5585, 4.768368], [15.176989, 0.0, 1.832641], [7.530353, 1.5585, 1.859825], [3.438645, 0.0, 2.956279], [11.218048, 1.5585, 2.881408]]}}, {"material": "β-In₀.₂₅Ga₁.₇₅O₃", "is_an_ordered_model_of_an_alloy": true, "strains_along_the_cell_vectors_in_the_plane_percent": [1.28, 1.0], "principal_strains_in_the_plane_percent": [1.0, 1.28], "strain_along_the_growth_percent": -0.97, "mean_bonds_A": {"In–O": 2.151, "Ga–O": 2.021, "Ga–O in tetrahedra": 1.853}, "electronic_permittivity_r2scan": 3.84, "share_of_exact_exchange": 0.26, "orbitals_of_the_edges_r2scan": {"valence": {"O 2p": 0.985, "Ga 3d": 0.01}, "conduction": {"O 2s": 0.305, "O 2p": 0.014, "In 5s": 0.108, "Ga 4s": 0.563, "Ga 4p": 0.009}}, "gap_eV": {"r²SCAN": 2.654, "HSE06": 3.781, "dielectric-dependent hybrid": 4.599, "that hybrid with spin–orbit coupling": 4.6}, "structure_before_relaxing_A": {"symbols": ["O", "O", "O", "O", "O", "O", "O", "O", "O", "O", "O", "O", "In", "Ga", "Ga", "Ga", "Ga", "Ga", "Ga", "Ga"], "cell": [[15.187499, 0.0, 0.0], [0.0, 3.117, 0.0], [3.437851, 0.0, 4.697623]], "positions": [[3.373451, 0.0, 1.019384], [10.9672, 1.5585, 1.019384], [13.437888, 0.0, 1.033477], [5.844139, 1.5585, 1.033477], [8.44403, 0.0, 1.24487], [16.037779, 1.5585, 1.24487], [10.181319, 0.0, 3.452753], [2.58757, 1.5585, 3.452753], [5.187461, 0.0, 3.664146], [12.78121, 1.5585, 3.664146], [15.251898, 0.0, 3.678239], [7.658149, 1.5585, 3.678239], [5.184377, 0.0, 0.028186], [12.778126, 1.5585, 0.028186], [13.440972, 0.0, 4.669437], [5.847223, 1.5585, 4.669437], [15.144196, 0.0, 1.808585], [7.550447, 1.5585, 1.808585], [3.481153, 0.0, 2.889038], [11.074902, 1.5585, 2.889038]]}, "structure_after_relaxing_A": {"symbols": ["O", "O", "O", "O", "O", "O", "O", "O", "O", "O", "O", "O", "In", "Ga", "Ga", "Ga", "Ga", "Ga", "Ga", "Ga"], "cell": [[15.187499, 0.0, 0.0], [0.0, 3.117, 0.0], [3.517656, 0.0, 4.683724]], "positions": [[3.244116, -0.0, 1.045979], [11.056694, 1.5585, 0.998974], [13.463053, -0.0, 1.008386], [5.976918, 1.5585, 1.121939], [8.559283, 0.0, 1.259809], [15.977753, 1.5585, 1.242659], [10.428843, 0.0, 3.390499], [2.595916, 1.5585, 3.457172], [5.098344, -0.0, 3.704632], [12.901102, 1.5585, 3.699185], [15.310395, -0.0, 3.657867], [7.58417, 1.5585, 3.616953], [5.180362, -0.0, -0.013573], [12.782754, 1.5585, 0.006576], [13.583905, 0.0, 4.673649], [5.795846, 1.5585, 4.662325], [15.141034, -0.0, 1.787374], [7.676412, 1.5585, 1.75096], [3.428074, -0.0, 2.909462], [11.266575, 1.5585, 2.856414]]}}], "superlattice": {"thicknesses_A": {"β-Al₀.₂₅In₀.₅Ga₁.₂₅O₃": 14.3, "β-In₀.₂₅Ga₁.₇₅O₃": 14.1}, "atoms_held": [1, 4, 7, 10, 13, 16, 19, 22, 25, 28, 31, 34, 37, 40, 43, 46, 49, 52, 55, 58, 61, 64, 67, 70, 73, 76, 79, 82, 85, 88, 91, 94, 97, 100, 103, 106, 109, 112, 115, 118], "structure_before_relaxing_A": {"symbols": ["O", "O", "O", "O", "O", "O", "O", "O", "O", "O", "O", "O", "O", "O", "O", "O", "O", "O", "O", "O", "O", "O", "O", "O", "O", "O", "O", "O", "O", "O", "O", "O", "O", "O", "O", "O", "In", "In", "In", "Al", "Al", "Al", "In", "In", "In", "Ga", "Ga", "Ga", "Ga", "Ga", "Ga", "Ga", "Ga", "Ga", "Ga", "Ga", "Ga", "Ga", "Ga", "Ga", "O", "O", "O", "O", "O", "O", "O", "O", "O", "O", "O", "O", "O", "O", "O", "O", "O", "O", "O", "O", "O", "O", "O", "O", "O", "O", "O", "O", "O", "O", "O", "O", "O", "O", "O", "O", "In", "In", "In", "Ga", "Ga", "Ga", "Ga", "Ga", "Ga", "Ga", "Ga", "Ga", "Ga", "Ga", "Ga", "Ga", "Ga", "Ga", "Ga", "Ga", "Ga", "Ga", "Ga", "Ga"], "cell": [[15.187499, 0.0, 0.0], [0.0, 3.117, 0.0], [5.923381, 0.0, 28.315194]], "positions": [[3.225754, 0.0, 1.087893], [6.745058, 0.0, 5.842567], [10.264362, 0.0, 10.597241], [11.242641, 1.5585, 1.02362], [14.761945, 1.5585, 5.778294], [3.09375, 1.5585, 10.532968], [13.555464, 0.0, 0.92438], [1.887269, 0.0, 5.679054], [5.406573, 0.0, 10.433728], [5.877258, 1.5585, 1.143511], [9.396562, 1.5585, 5.898185], [12.915866, 1.5585, 10.652859], [8.392288, 0.0, 1.34482], [11.911592, 0.0, 6.099494], [15.430896, 0.0, 10.854168], [0.809443, 1.5585, 1.276606], [4.328747, 1.5585, 6.03128], [7.848051, 1.5585, 10.785954], [10.353527, 0.0, 3.391353], [13.872831, 0.0, 8.146027], [17.392135, 0.0, 12.900701], [2.630392, 1.5585, 3.529937], [6.149696, 1.5585, 8.284611], [9.669, 1.5585, 13.039285], [5.106224, 0.0, 3.775657], [8.625528, 0.0, 8.530331], [12.144832, 0.0, 13.285005], [12.879123, 1.5585, 3.591964], [16.398427, 1.5585, 8.346638], [4.730232, 1.5585, 13.101312], [15.499099, 0.0, 3.693504], [3.830904, 0.0, 8.448178], [7.350208, 0.0, 13.202852], [7.53259, 1.5585, 3.710954], [11.051894, 1.5585, 8.465628], [14.571198, 1.5585, 13.220302], [11.049752, 0.0, 28.302921], [8.645675, 0.0, 4.742401], [12.164979, 0.0, 9.497075], [18.833762, 1.5585, 28.307033], [1.242186, 1.5585, 4.746513], [4.76149, 1.5585, 9.501187], [13.607008, 0.0, 4.77445], [17.126312, 0.0, 9.529124], [5.458117, 0.0, 14.283798], [5.76893, 1.5585, 4.768368], [9.288234, 1.5585, 9.523042], [12.807538, 1.5585, 14.277716], [15.176989, 0.0, 1.832641], [3.508794, 0.0, 6.587315], [7.028098, 0.0, 11.341989], [7.530353, 1.5585, 1.859825], [11.049657, 1.5585, 6.614499], [14.568961, 1.5585, 11.369173], [3.438645, 0.0, 2.956279], [6.957949, 0.0, 7.710953], [10.477253, 0.0, 12.465627], [11.218048, 1.5585, 2.881408], [14.737352, 1.5585, 7.636082], [3.069157, 1.5585, 12.390756], [13.802028, 0.0, 15.310001], [17.319684, 0.0, 19.993725], [5.649841, 0.0, 24.677449], [6.427107, 1.5585, 15.262996], [9.944763, 1.5585, 19.94672], [13.462419, 1.5585, 24.630444], [8.833466, 0.0, 15.272408], [12.351122, 0.0, 19.956132], [15.868778, 0.0, 24.639856], [16.53483, 1.5585, 15.385961], [4.864987, 1.5585, 20.069685], [8.382643, 1.5585, 24.753409], [3.929696, 0.0, 15.523831], [7.447352, 0.0, 20.207555], [10.965008, 0.0, 24.891279], [11.348166, 1.5585, 15.506681], [14.865822, 1.5585, 20.190405], [18.383478, 1.5585, 24.874129], [5.799256, 0.0, 17.654521], [9.316912, 0.0, 22.338245], [12.834568, 0.0, 27.021969], [13.153828, 1.5585, 17.721194], [16.671484, 1.5585, 22.404918], [20.18914, 1.5585, 27.088642], [15.656256, 0.0, 17.968654], [19.173912, 0.0, 22.652378], [7.504069, 0.0, 27.336102], [8.271515, 1.5585, 17.963207], [11.789171, 1.5585, 22.646931], [15.306827, 1.5585, 27.330655], [10.680808, 0.0, 17.921889], [14.198464, 0.0, 22.605613], [17.71612, 0.0, 27.289337], [18.142082, 1.5585, 17.880975], [6.472239, 1.5585, 22.564699], [9.989895, 1.5585, 27.248423], [15.738274, 0.0, 14.250449], [4.068431, 0.0, 18.934173], [7.586087, 0.0, 23.617897], [8.153167, 1.5585, 14.270598], [11.670823, 1.5585, 18.954322], [15.188479, 1.5585, 23.638046], [8.954318, 0.0, 18.937671], [12.471974, 0.0, 23.621395], [15.98963, 0.0, 28.305119], [16.353758, 1.5585, 18.926347], [19.871414, 1.5585, 23.610071], [8.201571, 1.5585, 28.293795], [10.511447, 0.0, 16.051396], [14.029103, 0.0, 20.73512], [17.546759, 0.0, 25.418844], [18.234324, 1.5585, 16.014982], [6.564481, 1.5585, 20.698706], [10.082137, 1.5585, 25.38243], [13.985986, 0.0, 17.173484], [17.503642, 0.0, 21.857208], [5.833799, 0.0, 26.540932], [6.636988, 1.5585, 17.120436], [10.154644, 1.5585, 21.80416], [13.6723, 1.5585, 26.487884]]}, "structure_after_relaxing_A": {"symbols": ["O", "O", "O", "O", "O", "O", "O", "O", "O", "O", "O", "O", "O", "O", "O", "O", "O", "O", "O", "O", "O", "O", "O", "O", "O", "O", "O", "O", "O", "O", "O", "O", "O", "O", "O", "O", "In", "In", "In", "Al", "Al", "Al", "In", "In", "In", "Ga", "Ga", "Ga", "Ga", "Ga", "Ga", "Ga", "Ga", "Ga", "Ga", "Ga", "Ga", "Ga", "Ga", "Ga", "O", "O", "O", "O", "O", "O", "O", "O", "O", "O", "O", "O", "O", "O", "O", "O", "O", "O", "O", "O", "O", "O", "O", "O", "O", "O", "O", "O", "O", "O", "O", "O", "O", "O", "O", "O", "In", "In", "In", "Ga", "Ga", "Ga", "Ga", "Ga", "Ga", "Ga", "Ga", "Ga", "Ga", "Ga", "Ga", "Ga", "Ga", "Ga", "Ga", "Ga", "Ga", "Ga", "Ga", "Ga"], "cell": [[15.187499, 0.0, 0.0], [0.0, 3.117, 0.0], [5.923381, 0.0, 28.315194]], "positions": [[3.251273, 0.0, 1.082513], [6.745058, 0.0, 5.842567], [10.265727, 0.0, 10.572785], [11.117933, 1.5585, 0.984883], [14.761945, 1.5585, 5.778294], [3.091224, 1.5585, 10.523998], [13.493534, 0.0, 0.955942], [1.887269, 0.0, 5.679054], [5.391652, 0.0, 10.420771], [5.993988, 1.5585, 1.145109], [9.396562, 1.5585, 5.898185], [12.896278, 1.5585, 10.653731], [8.57984, 0.0, 1.279662], [11.911592, 0.0, 6.099494], [15.421294, 0.0, 10.83967], [0.793392, 1.5585, 1.260236], [4.328747, 1.5585, 6.03128], [7.847764, 1.5585, 10.780231], [10.368383, 0.0, 3.427523], [13.872831, 0.0, 8.146027], [17.391893, 0.0, 12.879246], [2.625615, 1.5585, 3.523468], [6.149696, 1.5585, 8.284611], [9.725557, 1.5585, 12.995437], [5.100196, 0.0, 3.77885], [8.625528, 0.0, 8.530331], [12.165529, 0.0, 13.266678], [12.86008, 1.5585, 3.566154], [16.398427, 1.5585, 8.346638], [4.725942, 1.5585, 13.095724], [15.493885, 0.0, 3.686347], [3.830904, 0.0, 8.448178], [7.309944, 0.0, 13.162476], [7.566682, 1.5585, 3.663327], [11.051894, 1.5585, 8.465628], [14.573408, 1.5585, 13.196553], [11.105808, 0.0, 28.333158], [8.645675, 0.0, 4.742401], [12.167705, 0.0, 9.474114], [18.733538, 1.5585, 28.358383], [1.242186, 1.5585, 4.746513], [4.750045, 1.5585, 9.482495], [13.591311, 0.0, 4.7507], [17.126312, 0.0, 9.529124], [5.442827, 0.0, 14.28648], [5.775078, 1.5585, 4.746984], [9.288234, 1.5585, 9.523042], [12.817753, 1.5585, 14.254509], [15.153168, 0.0, 1.823591], [3.508794, 0.0, 6.587315], [7.012398, 0.0, 11.304239], [7.688627, 1.5585, 1.791449], [11.049657, 1.5585, 6.614499], [14.558451, 1.5585, 11.346471], [3.434795, 0.0, 2.956384], [6.957949, 0.0, 7.710953], [10.520636, 0.0, 12.419745], [11.184451, 1.5585, 2.847944], [14.737352, 1.5585, 7.636082], [3.073121, 1.5585, 12.377488], [13.778914, 0.0, 15.315148], [17.319684, 0.0, 19.993725], [5.648262, 0.0, 24.700007], [6.560485, 1.5585, 15.306862], [9.944763, 1.5585, 19.94672], [13.469348, 1.5585, 24.639316], [8.896227, 0.0, 15.235953], [12.351122, 0.0, 19.956132], [15.885, 0.0, 24.652], [16.419813, 1.5585, 15.380817], [4.864987, 1.5585, 20.069685], [8.398312, 1.5585, 24.755172], [3.745023, 0.0, 15.583666], [7.447352, 0.0, 20.207555], [10.971762, 0.0, 24.900448], [11.366336, 1.5585, 15.523665], [14.865822, 1.5585, 20.190405], [18.383988, 1.5585, 24.877613], [5.784043, 0.0, 17.624256], [9.316912, 0.0, 22.338245], [12.839494, 0.0, 27.039639], [13.160642, 1.5585, 17.729295], [16.671484, 1.5585, 22.404918], [20.137114, 1.5585, 27.127439], [15.663868, 0.0, 17.966695], [19.173912, 0.0, 22.652378], [7.48616, 0.0, 27.355225], [8.290628, 1.5585, 17.98482], [11.789171, 1.5585, 22.646931], [15.323643, 1.5585, 27.336127], [10.686734, 0.0, 17.928976], [14.198464, 0.0, 22.605613], [17.764579, 0.0, 27.325984], [18.111565, 1.5585, 17.926587], [6.472239, 1.5585, 22.564699], [9.991471, 1.5585, 27.270011], [15.685937, 0.0, 14.216509], [4.068431, 0.0, 18.934173], [7.583686, 0.0, 23.640038], [8.25948, 1.5585, 14.215641], [11.670823, 1.5585, 18.954322], [15.199331, 1.5585, 23.656814], [8.971882, 0.0, 18.961386], [12.471974, 0.0, 23.621395], [16.017397, 0.0, 28.303743], [16.346951, 1.5585, 18.951407], [19.871414, 1.5585, 23.610071], [8.192655, 1.5585, 28.319088], [10.53698, 0.0, 16.060426], [14.029103, 0.0, 20.73512], [17.563758, 0.0, 25.453699], [18.077665, 1.5585, 16.082166], [6.564481, 1.5585, 20.698706], [10.091749, 1.5585, 25.403744], [13.992118, 0.0, 17.173343], [17.503642, 0.0, 21.857208], [5.796257, 0.0, 26.583101], [6.66817, 1.5585, 17.159549], [10.154644, 1.5585, 21.80416], [13.677045, 1.5585, 26.50313]]}}, "run_times": ["r²SCAN relaxation of a strained layer in the DFT code, 2 runs (20 atoms): 43 to 78 s each on 16 vCPUs (AMD EPYC, Intel Xeon).", "r²SCAN bands and permittivity of a strained layer in the DFT code, 2 runs (20 atoms): 95 to 99 s each on 16 vCPUs (AMD EPYC).", "r²SCAN, HSE06, dielectric-dependent hybrid and spin–orbit levels of a strained layer in the DFT code, 2 runs (20 atoms): 50 to 169 s each on 16 vCPUs (AMD EPYC, Intel Xeon).", "r²SCAN relaxation of the superlattice (120 atoms): 222 s on 16 vCPUs (Intel Xeon)."]}